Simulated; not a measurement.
{"formula": "La2Pd4ZnP3", "space_group": "P-4m2", "property": "relaxed structure and formation energy", "method": {"name": "r²SCAN", "program": "dft", "known_error": "On compounds other than oxides and halides in our tests, it missed measured formation enthalpies by 0.06 eV per atom and volumes by 1.6% on average. Its competing phases and elements may have used any of our builds. Put on one zero, their energies agreed within 0.13 meV per atom in nine of ten, but about one magnetic run in fifty ended in another state."}, "notes": ["A learned potential took the relaxation's first steps, and DFT finished it. No distortion of lower symmetry was looked for, except any that an order of spins or orbitals brings, so the crystal may be unstable against one.", "The hull is built from a list of measured and predicted phases of these elements, in the same method. Most of those were relaxed by a learned potential and then loosely by DFT, which in a few left the potential's cell as it was.", "In our tests the cohesive energies of 22 transition metals missed by 0.4 eV per atom on average, and a compound carries its elements' errors in proportion.", "The states at the Fermi level are averaged over about 0.1 eV.", "A label such as Pd1 counts that element's sites, in the structure's order.", "Our list of phases has no other structure of this formula, so none was compared."], "structure": {"cell": {"a": 4.26, "c": 9.971}, "sites": [["La", "2g", 0, 0.5, 0.2441], ["Pd", "1a", 0, 0, 0], ["Pd", "1b", 0.5, 0.5, 0], ["Pd", "2g", 0, 0.5, 0.6251], ["Zn", "1c", 0.5, 0.5, 0.5], ["P", "1d", 0, 0, 0.5], ["P", "2g", 0, 0.5, 0.8654]], "relaxed_in": "r²SCAN", "before_relaxation": {"source": "a calculated one from the Alexandria database", "space_group": "P-4m2", "cell": {"a": 4.263, "c": 10.084}, "sites": [["La", "2g", 0, 0.5, 0.2433], ["Pd", "1a", 0, 0, 0], ["Pd", "1b", 0.5, 0.5, 0], ["Pd", "2g", 0, 0.5, 0.6284], ["Zn", "1c", 0.5, 0.5, 0.5], ["P", "1d", 0, 0, 0.5], ["P", "2g", 0, 0.5, 0.8653]]}}, "values": {"formation_energy_eV_per_atom": -1.022, "energy_above_hull_meV_per_atom": 91, "cohesive_energy_eV_per_atom": 4.61, "band_gap_eV": 0.0, "states_at_fermi_level_per_eV_per_atom": 0.46, "unenhanced_sommerfeld_coefficient_mJ_per_K2_per_mol_of_atoms": 1.08, "density_g_per_cm3": 7.91, "volume_Å3_per_atom": 18.1, "magnetic_order": "none", "dimensions_of_bonding": 3, "is_polar": false, "nearest_neighbours_Å": {"Pd–P": 2.4, "Pd–Zn": 2.47, "La–P": 3.2}, "neighbours": {"La": "6 P (4 at 3.20 and 2 at 3.32 Å), 8 Pd (4 at 3.23 and 4 at 3.28 Å) and 2 Zn at 3.32 Å [LaP₆ trigonal prism; 1 more P at 3.78 Å]", "Pd1 and Pd2": "4 P at 2.52 Å, 4 Pd at 3.01 Å and 4 La at 3.23 Å [PdP₄ tetrahedron, angles 107 to 116°]", "Pd3": "3 P (1 at 2.40 and 2 at 2.47 Å), 2 Zn at 2.47 Å and 4 La at 3.28 Å", "Zn": "4 Pd at 2.47 Å, 4 P at 3.01 Å and 4 La at 3.32 Å", "P1": "4 Pd at 2.47 Å, 4 Zn at 3.01 Å and 4 La at 3.32 Å", "P2": "5 Pd (1 at 2.40 and 4 at 2.52 Å) and 4 La at 3.20 Å"}, "lowest_mixture_of_other_formulas": [{"formula": "La2Pd4P3", "space_group": "I-4m2", "share_of_atoms": 0.643, "formation_energy_eV_per_atom": -1.188, "structure_is_by_analogy": true}, {"formula": "PdZn", "space_group": "P4/mmm", "share_of_atoms": 0.2, "formation_energy_eV_per_atom": -0.596, "structure_is_from": "the Materials Project"}, {"formula": "LaP", "space_group": "Fm-3m", "share_of_atoms": 0.114, "formation_energy_eV_per_atom": -1.823, "structure_is_from": "the Materials Project"}, {"formula": "PdP2", "space_group": "C2/c", "share_of_atoms": 0.043, "formation_energy_eV_per_atom": -0.497, "structure_is_from": "the Materials Project"}], "energy_above_that_mixture_meV_per_atom": 91}, "notes_on_the_results": {"notes": ["Through its 6 P, La shares faces with 2 La, edges with 2 La, 9 Pd and 2 Zn, and corners with 8 La (La–P–La 126 to 140°), 10 Pd and 4 Zn. Through their 4 P, Pd1 and Pd2 each share edges with 4 La and 4 Pd, and corners with 8 La and 8 Pd (Pd–P–Pd 116 to 122°). Through its 3 P, Pd3 shares edges with 5 La and 2 Zn, and corners with 2 La, 10 Pd (Pd–P–Pd 105 to 122°) and 4 Zn. Through its 4 P, Zn shares edges with 4 La, 4 Pd and 4 Zn, and corners with 8 La, 8 Pd and 4 Zn (Zn–P–Zn 180°).", "The formation energy is relative to double hcp La, fcc Pd (ferromagnetic in r²SCAN, unlike the real metal; the moments lower that metal by about 10 meV per Pd atom), hcp Zn and black P (measured enthalpies usually start from red P or else from white P, which lies higher).", "No lower state came from starting with parallel spins."]}, "run_times": {"relaxation_and_ground_state": ["The learned potential PET-MAD, first guess at the structure, which DFT may not use (10 atoms): 11 s on 4 vCPUs (AMD EPYC).", "r²SCAN single point, 5 runs (10 atoms): from 12 s (192 k-points, light settings) to 26 s (192 k-points, spin-polarised, light settings) on 4 vCPUs, summing to 1.8 min.", "r²SCAN relaxation (10 atoms, 200 k-points, 5 steps): 34 s on 4 vCPUs (AMD EPYC).", "r²SCAN single point with band energies (10 atoms, 256 k-points, bands at 126 k-points): 15 s on 16 vCPUs (AMD EPYC).", "Together these used 14 vCPU-minutes."]}}